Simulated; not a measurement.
{"property": "binding of a point defect to a dislocation", "host": "ZnSe", "host_structure": "zinc-blende", "dislocation": "30° Shockley partial", "burgers_vector": "1/6⟨112⟩, 2.31 Å long", "line": "⟨110⟩", "glide_plane": "{111}", "core": "Se core", "form": "a bonding that the learned potential proposed", "defect": "Li in place of Zn", "series": ["Substitutes for Zn, and its vacancy, at the 30° Shockley partial (Se core) in ZnSe, by defect", "Li in place of Zn at the dislocations of ZnSe, by dislocation"], "definition": "The defect's energy in the perfect crystal less that at its best place found at the core, each over the same cell without it, so that a positive value means attraction. The defect is defined by the atoms added and removed, and may take any shape. The main value has the Fermi level at the middle of each method's own gap, and on each side the charge that HSE06 makes stable there, among those found. The cores' own bands keep their filling.", "cell": "A periodic cell of 576 atoms, 16.0 Å long along the line, has two straight dislocations of opposite sign, joined by a ribbon of intrinsic stacking fault. Each lies 19 Å from the nearest other, and the cell was strained to cancel its mean stress, except along the line. The two cores are chemically unlike, and can carry opposite charges, which shifts each one's electrostatic potential. One dislocation takes the defect.", "method": "Plane-wave PAW DFT in our DFT code, at 0 K, with no vibrations or spin–orbit coupling. Every run has a cutoff of 330 eV (the middle of its fade, and below the program's default for many elements), with our DFT code's larger frozen core for Se, and Gaussian smearing of 0.01 eV. r²SCAN relaxed the structures, at its own lattice. The values in HSE06 and a dielectric-dependent r²SCAN hybrid (15.6% exact exchange, which is 1/ε∞ in r²SCAN) are single points on those. Each supercell's energy follows our DFT code's search for lower electronic states, magnetic ones included. The reference is a perfect supercell of 576 atoms with the same length along the line. Forces are under 0.02 eV/Å, at the k-point (¼, ¼, ¼). Charged cells have Kumagai and Oba's correction, with r²SCAN's static permittivity (a mean of 9.5), and the two cells are aligned by the potential at the atoms farthest from the cores. A charge counts only where our own test finds its carriers bound to the defect, and not spread through the cell or along a core. A carrier that only a hybrid's own relaxation would trap is missed.", "search": "At the core the learned potential PET-MAD made 62 relaxations, from unlike sites and from random leaps. At each charge of the main search another learned potential relaxed 42 starts. DFT relaxed 40 structures: the lowest of those and some sites picked for their strain or bonding, and at other charges its own lowest and some with a bond opened, and some for their likeness to the crystal's best. The perfect crystal was searched likewise, with 4 in DFT.", "known_errors": "This kind of calculation missed its small check against measurements. In Si, r²SCAN binds neutral O 44% and neutral B 90% more strongly than measured, and neutral Au 53% more weakly, though measurements average over sites. A weaker check of sites, mostly against images of nitride alloys, passed with 9 of 10: in eight cases in GaN, AlN and diamond (four from one experiment) r²SCAN puts the solute on the observed side of the core, as its size alone would, and in GaN it picks the dislocation that gathers more Al, but not the one that gathers more Mg. Binding energies in other hosts, and the charge levels, are unchecked. In 15 repeats, a cell with 1.8 times the atoms changed r²SCAN's binding by 0.025 eV (3%) on average, and by up to 0.08 eV (20%) for a charged dopant in GaAs. In 5, a longer line changed it by 0.016 eV (1%) on average. In 29 random cases, two searches from different seeds, one twice as wide and neither with exchanges of atoms, gave main values within 0.05 eV in 25. For a vacancy and an interstitial in SiC they differed by 0.6 and 0.7 eV (19 and 66%). In 6 cases the energy at some charge differed by over 0.1 eV, so the other charges and the levels are less sure. On 67 bindings in 14 semiconductors, r²SCAN in VASP differed by 0.024 eV (2%) on average, and at most by 0.18 eV (43%), for Cu in InP. That leaves out five in which VASP ended in another spin state, and those in which it gave no value. In 58 tests of r²SCAN, PBEsol and RPBE on small cells, these settings gave forces within 0.5% of those at 600 eV with the default cores.", "doubts": ["A charged defect's binding here includes the electrostatic potential of a charged line, which depends on the distance to the other core, and in a real crystal on its screening.", "Some of these results are doubtful; see the notes after them."], "charge": {"at_the_core": 1, "in_the_perfect_crystal": -1}, "binding_energy_eV": {"r²SCAN": 0.03, "HSE06": 0.35, "dielectric-dependent r²SCAN hybrid": 0.14}, "agreement": "At least one is within 0.03 eV of zero, so the sign is unsure. They span 0.32 eV, or 185% of their mean size.", "by_charge": {"+3": {"r²SCAN at the core": "4 Se at 2.48–2.69 Å, 0.0 μB, but not stable while the clean core is neutral, so the core itself may hold these carriers", "r²SCAN in the perfect crystal": "not calculated"}, "+2": {"r²SCAN at the core": "4 Se at 2.49–2.70 Å, 1.0 μB, but not stable while the clean core is neutral, so the core itself may hold these carriers", "r²SCAN in the perfect crystal": "not calculated"}, "+1": {"r²SCAN at the core": "4 Se at 2.50–2.70 Å, 0.0 μB", "r²SCAN in the perfect crystal": "leaves holes in a band"}, "0": {"r²SCAN at the core": "4 Se at 2.47–2.57 Å, 1.0 μB", "r²SCAN in the perfect crystal": "leaves holes in a band"}, "−1": {"r²SCAN at the core": "4 Se at 2.49–2.57 Å, 0.0 μB", "r²SCAN in the perfect crystal": "4 Se at 2.47 Å, 0.0 μB", "binding_eV": {"r²SCAN": -0.09, "HSE06": -0.13}}}, "charge_levels": {"about": "Transitions between the charges that count, in eV above the perfect crystal's valence edge, so with no shallow, hydrogen-like ones. HSE06 has only the charges that r²SCAN makes stable, or nearly so, in or near its gap, at the core or in the crystal. The core's are given only within the window in which the clean core stays neutral, as judged by the clean array's bands and by opening or forming a bond to trap two carriers, with like trials of one. Here it's narrowed by a deeper trap, which separate runs found by relaxing a guest's charged form without the guest.", "r²SCAN": {"crystal's_gap": 1.88, "in_the_perfect_crystal": "none found", "window": [0.73, 1.77], "at_the_core": {"+1/−1": 1.0}, "binding_eV_with_the_Fermi_level_at_the_window's_ends": [0.45, -0.09]}, "HSE06": {"crystal's_gap": 2.42, "in_the_perfect_crystal": "none found", "window": [1.09, 2.31], "at_the_core": {"+1/−1": 1.45}, "binding_eV_with_the_Fermi_level_at_the_window's_ends": [0.59, -0.13]}}, "by_place": {"about": "r²SCAN's binding at each unlike place that it relaxed, with the charge −1 there and in the perfect crystal.", "columns": ["x from the core's middle (Å)", "y", "the clean site's volume (% over the crystal's)", "nearest atoms", "binding (eV)"], "rows": [[10.8, -9.3, 0.0, "4 Se at 2.47 Å", 0.01, "between the dislocations"], [2.1, 3.6, 4.1, "4 Se at 2.49–2.57 Å", -0.09], [-1.4, 3.6, 3.0, "4 Se at 2.49–2.60 Å", -0.13], [2.1, 3.7, 1.6, "4 Se at 2.48–2.55 Å", -0.18], [3.7, 0.6, -0.8, "4 Se at 2.43–2.50 Å", -0.31], [0.2, 0.6, -2.1, "4 Se at 2.43–2.50 Å", -0.31], [-0.6, 0.4, -2.2, "4 Se at 2.44–2.64 Å", -0.44], [-0.5, 0.4, -2.1, "4 Se at 2.43–2.66 Å", -0.48], [0.2, 0.4, -2.1, "4 Se at 2.43–2.68 Å", -0.57]]}, "structures_in_r²SCAN": {"about": "Of the main states. Atoms are given in Å from the guest, with z along the line, and at the core y normal to {111}. The crystal's nearest neighbours are 2.45 Å apart. A Löwdin charge depends on its basis, and suits only a comparison of the two places.", "clean_core": {"period_ang": 8.01, "in_8.01_ang_of_line": {"rings_of_3_4_5_or_7_atoms": {"4": 1}, "atoms_without_their_four_usual_neighbours": {"Se bonded to 3 Zn": 2}}, "shortest_and_longest_bonds_ang": {"Zn–Se": [2.36, 2.58]}, "least_and_greatest_bond_angle_deg": [85, 134]}, "at_the_core": {"ang_from_the_core's_middle": 0.4, "side": "level with its middle", "clean_site's_Voronoi_volume_percent_over_the_crystal's": -2.1, "clean_site's_neighbours": {"Se": 4}, "electron's_potential_energy_at_the_clean_site_over_the_far_atoms'_eV": 0.66, "nearest_atoms": "4 Se at 2.50–2.70 Å", "ang_off_its_site": 0.26, "host_atoms_that_moved_over_0.3_bonds": 4, "Lowdin_charge_e": 0.62, "moment_added_to_the_cell_muB": 0.0, "charge_correction_eV": 0.08, "atoms": ["Li 0.00 0.00 0.00", "Se 1.38 -0.72 -1.95", "Se -0.25 2.48 -0.46", "Se 1.37 -0.82 2.00", "Se -2.12 -0.92 1.40", "Se -1.93 -0.80 -2.85", "Zn 1.42 -3.11 -1.73", "Zn -1.41 3.25 1.49", "Zn 2.05 3.29 -0.33", "Zn 0.07 0.05 -3.90", "Zn -2.01 -3.32 0.67", "Zn 0.30 0.06 3.95", "Zn 3.59 0.07 1.96", "Zn 3.61 0.08 -2.05", "Zn 1.49 -3.20 2.29", "Se -0.86 -4.02 -1.40", "Se -0.17 2.47 3.58", "Zn -1.42 3.30 -2.45"]}, "in_the_perfect_crystal": {"nearest_atoms": "4 Se at 2.47 Å", "ang_off_its_site": 0.0, "host_atoms_that_moved_over_0.3_bonds": 0, "Lowdin_charge_e": 0.61, "moment_added_to_the_cell_muB": 0.0, "charge_correction_eV": 0.08, "atoms": ["Li 0.00 0.00 0.00", "Se 1.17 -0.83 -2.01", "Se 0.00 2.47 0.00", "Se -2.33 -0.83 0.00", "Se 1.17 -0.83 2.02", "Zn 0.04 -0.03 -3.98", "Zn 0.04 -0.03 3.98", "Zn -3.46 -0.03 -1.97", "Zn -1.13 3.27 -1.97", "Zn -3.46 -0.03 1.97", "Zn -1.13 3.27 1.97", "Zn 2.27 3.27 0.00", "Zn -2.33 -3.24 0.00", "Zn 3.44 -0.03 -2.02", "Zn 3.44 -0.03 2.02", "Zn 1.17 -3.24 -2.02", "Zn 1.17 -3.24 2.02"]}}, "notes_on_the_results": {"doubts": ["Atoms over two bonds from the defect moved by up to 1.2 Å, so the core has shifted or been rebuilt, and the value holds for one defect in each 16 Å of line."]}, "run_times": ["r²SCAN relaxation of the host alone in the dipole's cell, with a search for lower electronic states, in our DFT code (576 atoms): 45 s on one H100.", "a search of a defect's sites and shapes, with the learned potential PET-MAD, 2 runs (576 atoms): 193 to 224 s each on 16 vCPUs (AMD EPYC).", "r²SCAN relaxation of the defect in the dipole's cell, with a search for lower electronic states, in our DFT code, 40 runs (576 atoms): 44 to 315 s each on one H100.", "relaxations with a learned potential, and not DFT, 8 runs (576 atoms): 3 to 15 s each on one shared H100.", "r²SCAN relaxation of the host after the guest has left, in the dipole's cell, with a search for lower electronic states, in our DFT code, 9 runs (576 atoms): 51 to 69 s each on one H100.", "HSE06 single point of the defect in the dipole's cell, with a search for lower electronic states, in our DFT code, 4 runs (576 atoms): 100 to 104 s each on one H100.", "HSE06 single point of the host alone in the dipole's cell, with a search for lower electronic states, in our DFT code (576 atoms): 102 s on one H100.", "r²SCAN relaxation of carriers that the clean core traps, in the dipole's cell, with a search for lower electronic states, in our DFT code, 7 runs (576 atoms): 47 to 299 s each on one H100.", "HSE06 single point of carriers that the clean core traps, in the dipole's cell, with a search for lower electronic states, in our DFT code, 3 runs (576 atoms): 99 to 110 s each on one H100.", "dielectric-dependent r²SCAN hybrid single point of the defect in the dipole's cell, with a search for lower electronic states, in our DFT code (576 atoms): 134 s on one H100.", "dielectric-dependent r²SCAN hybrid single point of the host alone in the dipole's cell, with a search for lower electronic states, in our DFT code (576 atoms): 134 s on one H100.", "r²SCAN relaxation of the host alone in the perfect supercell, with a search for lower electronic states, in our DFT code (576 atoms): 46 s on one H100.", "r²SCAN relaxation of the defect in the perfect supercell, with a search for lower electronic states, in our DFT code, 4 runs (576 atoms): 44 to 94 s each on one H100.", "HSE06 single point of the defect in the perfect supercell, with a search for lower electronic states, in our DFT code (576 atoms): 99 s on one H100.", "HSE06 single point of the host alone in the perfect supercell, with a search for lower electronic states, in our DFT code (576 atoms): 96 s on one H100.", "dielectric-dependent r²SCAN hybrid single point of the defect in the perfect supercell, with a search for lower electronic states, in our DFT code (576 atoms): 134 s on one H100.", "dielectric-dependent r²SCAN hybrid single point of the host alone in the perfect supercell, with a search for lower electronic states, in our DFT code (576 atoms): 143 s on one H100."]}